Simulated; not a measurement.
{"formula": "YCu4Ga", "space_group": "F-43m", "property": "relaxed structure and formation energy", "method": {"name": "r²SCAN", "program": "dft", "known_error": "On alloys and other crystals with few anions or none in our tests, it missed measured formation enthalpies by 0.05 eV per atom and volumes by 1.5% on average. Its competing phases and elements may have used any of our builds. Put on one zero, their energies agreed within 0.13 meV per atom in nine of ten, but about one magnetic run in fifty ended in another state."}, "notes": ["A learned potential took the relaxation's first steps, and DFT finished it. No distortion of lower symmetry was looked for, except any that an order of spins or orbitals brings, so the crystal may be unstable against one.", "The hull is built from a list of measured and predicted phases of these elements, in the same method. Most of those were relaxed by a learned potential and then loosely by DFT, which in a few left the potential's cell as it was.", "In our tests the cohesive energies of 22 transition metals missed by 0.4 eV per atom on average, and a compound carries its elements' errors in proportion.", "The formation energy is relative to hcp Y (ferromagnetic in r²SCAN, unlike the real metal; the moments lower that metal by about 40 meV per Y atom), fcc Cu and α-Ga."], "caution": "Some of these results are doubtful; see the notes after them.", "values": {"formation_energy_eV_per_atom": -0.279, "energy_above_hull_meV_per_atom": 42, "cohesive_energy_eV_per_atom": 4.04, "band_gap_eV": 0.0, "states_at_fermi_level_per_eV_per_atom": 0.02, "unenhanced_sommerfeld_coefficient_mJ_per_K2_per_mol_of_atoms": 0.05, "density_g_per_cm3": 7.83, "volume_Å3_per_atom": 14.59, "magnetic_order": "none", "dimensions_of_bonding": 3, "is_polar": false, "nearest_neighbours_Å": {"Cu–Cu": 2.48, "Cu–Ga": 2.92, "Y–Cu": 2.92}, "neighbours": {"Y": "12 Cu at 2.92 Å and 4 Ga at 3.05 Å", "Cu": "6 Cu (3 at 2.48 and 3 at 2.51 Å), 3 Ga at 2.92 Å and 3 Y at 2.92 Å [icosahedron]", "Ga": "12 Cu at 2.92 Å and 4 Y at 3.05 Å"}, "lowest_mixture_of_other_formulas": [{"formula": "Y2Cu7Ga3", "space_group": "P2/m", "share_of_atoms": 0.667, "formation_energy_eV_per_atom": -0.37, "structure_is_by_analogy": true}, {"formula": "YCu5", "space_group": "P6/mmm", "share_of_atoms": 0.333, "formation_energy_eV_per_atom": -0.194, "structure_is_from": "the Materials Project"}], "energy_above_that_mixture_meV_per_atom": 32}, "structure": {"cell": {"a": 7.049}, "sites": [["Y", "4a", 0, 0, 0], ["Cu", "16e", 0.6243, 0.6243, 0.6243], ["Ga", "4c", 0.25, 0.25, 0.25]], "relaxed_in": "r²SCAN", "before_relaxation": {"source": "a calculated one from the Alexandria database", "space_group": "F-43m", "cell": {"a": 7.136}, "sites": [["Y", "4a", 0, 0, 0], ["Cu", "16e", 0.6243, 0.6243, 0.6243], ["Ga", "4c", 0.25, 0.25, 0.25]]}}, "notes_on_the_results": {"notes": ["The states at the Fermi level are averaged over about 0.1 eV. Its bands overlap so little that this average may be what gives it most of them, so they and the Sommerfeld coefficient are only rough.", "The crystal lies 42 meV per atom above another structure of this formula, one built by analogy with a form of CeCu₄Ga, in space group Cmmm. That structure has a formation energy of −0.321 eV per atom and 15.0 Å³ per atom, and is listed with 6 atoms in its primitive cell. On its own mesh of k-points, that structure's gap is zero in r²SCAN.", "The relaxed crystal is itself among the listed phases, one built by analogy with a form of YCu₄In.", "No lower state came from starting with parallel spins.", "It has no gap, as the valence and conduction bands overlap, by at least 0.09 eV.", "Its bands, in r²SCAN, touch or overlap only slightly, and that functional can close a real gap."]}, "run_times": {"relaxation_and_ground_state": ["The learned potential PET-MAD, first guess at the structure, which DFT may not use (6 atoms): 17 s on 4 vCPUs (AMD EPYC).", "r²SCAN single point, 5 runs (6 atoms): from 7 s (5×5×5 k-mesh, spin-polarised) to 13 s (7×7×7 k-mesh, spin-polarised, light settings) on 4 vCPUs (Intel Xeon), summing to 50 s.", "r²SCAN relaxation, 2 runs (6 atoms, 4 steps): 10 s (6×6×6 k-mesh) and 11 s (432 k-points) on 4 vCPUs (Intel Xeon).", "r²SCAN single point with band energies, 3 runs (6 atoms, 8×8×8 k-mesh): from 10 s (bands at 22 k-points) to 34 s (bands at 298 k-points) on 4 vCPUs (Intel Xeon), summing to 66 s.", "Together these used 10 vCPU-minutes."]}}